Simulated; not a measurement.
{"formula": "Ca2Zn4Ge3Si", "space_group": "P-4m2", "property": "optical response and colour of a metal", "method": {"name": "r²SCAN", "program": "dft", "known_error": "In our tests on 21 metals, its reflectance near 633 nm missed the measured one by 4 percentage points in the median, but by 19 to 28 in copper, TiN and AuAl₂, and in an earlier test by 38 in VN."}, "notes": ["The spectrum is that of independent particles, without local fields or spin–orbit coupling. The free electrons' damping isn't calculated, but taken as 0.1 eV. The transitions between bands are smeared by 0.1 eV, and their lifetimes, which would smooth peaks and dips, are left out.", "A reflectance is a flat surface's at normal incidence, and the colour is that of its mirror reflection in daylight. They and ε are means over polarisations. The film is free-standing and has that mean ε, and the sunlight is AM1.5G. The sphere is far smaller than the wavelength, and a value for a range is a mean over photon energy.", "The lowest plasmon is taken as the first energy at which ε₁ rises through zero with an ε₂ under 2, or under 5 if that zero is sharp. The strongest peak of energy loss can lie far higher. Over 8 eV ε₁ often grazes zero, so the plasmon can be many eV wide, and another zero could have counted. Its energy hasn't been tested against measurement."], "values": {"unscreened_plasma_energy_of_free_electrons_eV": 4.96, "least_unscreened_plasma_energy_over_polarisations_eV": 1.67, "polarisation_of_plasmon_and_onset": "across c", "lowest_plasmon_eV": 14.13, "interband_onset_eV": null, "reflectance_percent": {"450 nm": 57, "550 nm": 49, "633 nm": 46, "650 nm": 46}, "permittivity_at_633_nm": {"ε1": 15, "ε2": 18}, "interband_ε2": {"0.5 eV": 33, "0.75 eV": 19, "1 eV": 12, "1.25 eV": 8.0, "1.5 eV": 7.5, "2 eV": 19, "3 eV": 24, "5 eV": 6.9}, "colour_CIELAB": {"L*": 75, "a*": 0, "b*": -7, "C*": 7}, "sunlight_absorbed_by_an_opaque_piece_percent": 45, "daylight_through_a_10_nm_film_percent": 19, "width_of_hyperbolic_range_eV": 0.54, "absorption_of_a_small_sphere_in_water_um2_per_um3": {"400 to 700 nm": 9.4, "700 to 1350 nm": 6.6}, "mean_interband_ε2_from_800_to_2500_nm": 14}, "structure": {"cell": {"a": 4.213, "c": 10.577}, "sites": [["Ca", "2g", 0, 0.5, 0.2503], ["Zn", "1a", 0, 0, 0], ["Zn", "1b", 0.5, 0.5, 0], ["Zn", "2g", 0, 0.5, 0.6335], ["Ge", "1c", 0.5, 0.5, 0.5], ["Ge", "2g", 0, 0.5, 0.8621], ["Si", "1d", 0, 0, 0.5]], "relaxed_in": "r²SCAN", "starting_structure": "a calculated one from the Alexandria database"}, "ground_state": {"method": "r²SCAN", "program": "dft", "energy_above_hull_meV_per_atom": 40, "magnetic_order": "none"}, "notes_on_the_results": {"notes": ["The free electrons' plasma energy is 4.96 eV (6.0 across c and 1.7 along c). The plasmon is given for light polarised across c, where the crystal conducts best. That polarisation's ε₁ first rises through zero at 1.54 eV, but with an ε₂ of 10 that is too damped to count as a plasmon. The lowest zero that is sharp, or has little loss, is the plasmon at 14.13 eV.", "Up to 8 eV, the mean ε₂ of the transitions between bands has a local peak of 27 at 2.8 eV. For light polarised across c, the ε₂ of the transitions between bands is already over 1 at 0.3 eV, the lowest energy that is looked at, so no onset is given. A clear window, in which it stays under 1 just above the plasmon, is looked for only where the plasmon lies under 5 eV.", "At 633 nm, by axis, ε is 5.9 + 13i across c and 34 + 29i along c. Depending on the polarisation, it reflects 41% across c and 57% along c, a contrast of 16 points.", "Between 0.5 and 5 eV, a small sphere of it in water absorbs with its most prominent peak at 1.45 eV, where its cross-section for each volume is 12 μm² per μm³ and ε is −3.6 + 8.8i for the polarisation that absorbs most. By 5 eV that cross-section has risen further, to 65. The sphere's plasmon needs ε₁ near −3.5 and a small ε₂.", "From 0.79 eV to 1.33 eV the crystal is hyperbolic: ε₁ is negative for one polarisation and positive for another, and in both larger in size than ε₂. The loss matters least at 0.96 eV, where ε is −31 + 19i across c and 14 + 8.8i along c. Its lower end is set by the positive ε₁, and just beyond it ε is 13 + 13i along c. Its upper end is set by the negative ε₁, and just beyond it ε is −9.4 + 9.5i across c."]}, "run_times": {"this_property": ["r²SCAN single point with independent-particle optics (10 atoms, 300 k-points, 75-point k-mesh for the optics, 124 bands, k·p interpolation between the k-points): 72 s on 4 vCPUs (AMD EPYC)."]}}